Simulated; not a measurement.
{"defect": "a vacancy of N", "place": "3.5 Å into the GaN from interface 2, the N face, (000-1), of GaN under HfO₂", "stack": "HfO₂ on GaN(0001)", "series": ["the N vacancy in a stack of HfO₂ on GaN(0001), by its depth at interface 2, the N face, (000-1), of GaN under HfO₂"], "model": "The clean cell has 263 atoms and is 11.5 × 11.5 Å in the plane. It repeats 13 Å of GaN and 10 Å of amorphous HfO₂, with no vacuum. The cell is a periodic stack of 13 Å of GaN(0001), at its own r²SCAN lattice in the plane, and 10 Å of amorphous HfO₂, of about 9.7 g/cm³. The channel's two faces have 14 Ga–O, 12 N–Hf, 3 N–H and 1 Ga–H bonds. The film has just enough oxygen to close every shell. The learned potentials NEP89 and PET-MAD melted the film and cooled it over about 110 ps, with restraints that kept the faces' chosen bonds, the layers and a small dipole, and kept it from crystallising. It was chosen from several such quenches for a clean gap and a weak field in the channel, in r²SCAN. r²SCAN made and undid 12 defects in it, to let it settle, and relaxed its atoms and its period. A real interface has many local structures, and this is only one model.", "method": "Plane-wave PAW DFT in our DFT code, with waves that fade out about a cutoff of 510 eV and end at 561, the one k-point (¼, ¼, ¼) and 0.01 eV of Gaussian smearing. The meta-GGA r²SCAN and the screened hybrid HSE06 each relaxed all the atoms, at a fixed lattice. The learned potential PET-MAD, which knows no charge, relaxed 86 starts near this site and proposed 28 forms. Rough neutral single points, and then the relaxed states' orbitals, suggested which charges could be stable with the Fermi level between about -0.3 and 3.5 eV on HSE06's scale below. No charge past ±4 was tried, nor past ±2 in a cell that differs from the clean one only by an O atom or an added H. r²SCAN relaxed the likeliest forms, and some that were built by rule, with the charge +3, +2, +1, 0, −1, −2, −3 or −4. In each charge that it held, it also relaxed any new form among the lowest two that another learned potential found from those forms and 32 or more distortions. That search had two rounds, whose starts and forms are counted together, repeats included. The second had more and other distortions, and handed up to twice as many forms to r²SCAN. HSE06 relaxed the lowest of them and further starts, with the charge +3, +2, +1, 0, −1 or −2. Each charge's lowest state was then solved again, in every functional, with a free spin and a search for lower electronic states. A charge counts only if it stays at the defect. Its periodic images are removed by this study's own solution of Komsa and Pasquarello's model, with a Gaussian charge and a fitted dipole between layers of calculated permittivity, lined up at the far atoms. As a check, HSE06 relaxed each state again in a cell of twice the area, without that search. A layer's band edges are calculated apart, in the same functional on a k-mesh, and lined up by the potential at its inner atoms. They are the bulk material's, and lack a thin layer's confinement, though a monolayer's are those of the lone sheet. A crystal's have r²SCAN's shift from spin–orbit coupling, which nothing else has, and a glass's lie in the tails of its bands. No energy has vibrations or temperature.", "known_errors": "Against 10 measured levels of dangling bonds at Si and SiC under SiO₂, HSE06 was 0.58 eV off on average (28% of the gap). That failed our check, as it did no better between like cases than predicting no change. On Si its +1/0 levels were on average 0.31 eV too low (28%), and its 0/−1 levels 0.13 eV too high (12%). On SiC those of a C adatom over a second-layer C, which may not be the measured centre, were 2.01 eV too high (62%). On the hollow site, which was tried afterwards, its +1/0 level was 0.43 eV too low (13%), and its 0/−1 level 0.92 eV too high (28%). Against 46 measured levels of main-group defects in bulk crystals, placed in the middle of such stacks' channels, HSE06 gave a value for 43, and was 0.13 eV off on average (7% of the gap). That missed our marks, but beat predicting no change between like cases. Against 24 measured levels of transition metals placed likewise, HSE06 was 0.18 eV off on average (13% of the gap). That passed our check. Against 9 measured levels in insulators, which are less surely assigned, HSE06 gave a value for 7, and was 0.54 eV off on average (8% of the insulator's calculated gap), mostly too low. That missed our marks, but beat predicting no change between like cases. Against 36 measured valence offsets at insulators, HSE06 was 0.73 eV off on average (36% of their size), mostly too low. That missed our marks, but beat predicting no change between like cases. HSE06's isotropic hyperfine couplings were a median of 22% from 9 measured ones. That missed our marks, but beat predicting no change between like cases. This stack's HSE06 barrier for holes from GaN into amorphous HfO₂, at its (0001) face, is 0.45 eV (75%) over the median of 5 laboratories' measurements, which span 1.1 eV. This stack's HSE06 barrier for holes from GaN into amorphous HfO₂, at its (000-1) face, is 0.71 eV (51%) under one laboratory's measurement. A 4×4 k-mesh moved r²SCAN's formation energies of seven defects by up to 0.03 eV (about 1%) in a stack on Si that is 12 Å wide, and a Si vacancy's by 0.18 eV (about 5%) in one of 11 Å. The search for forms had one round unless the method says two, and it can miss a lower one, above all in a glass. After one round, a harder search put some charge over 0.1 eV lower in r²SCAN in 18 of 70 random defects, by 0.55 eV on average (19% of those formation energies) and up to 1.3. After two, a third round did so in 8 of 50 others, by 0.47 eV on average (23% of those formation energies) and up to 1.0. A state with fewer than two unpaired electrons had our DFT code's light search for lower electronic states, and its standard one lowered none of 180 such states. In 139 defects, VASP's r²SCAN levels on the same structures differed by 0.02 eV on average (0.8% of the first layer's HSE06 gap).", "notes": ["At a level outside the gap of GaN, one of the two charges would in time give its carrier to those bands. It stays at the defect here, since this thin cell's gap is wider or its own atoms hold it."], "conventions": "Edges, levels and orbitals count from each functional's own valence edge of GaN, where that layer comes nearest to the defect. A formation energy has the Fermi level there, and exchanges atoms with N₂ molecules. Atoms keep their numbers in the clean stack. The near atoms' places count from the defect's centre, with z across the layers. Each is at its periodic image nearest that, so a bond may cross the cell's edge. An IAO charge is an atom's charge in our DFT code's intrinsic atomic orbitals. A distortion includes any shift of whole layers against each other, which so small a cell can exaggerate.", "the_site_in_the_clean_stack_in_HSE06": {"atoms": [{"atom": "N34", "bonds_angstrom": ["Ga 1.945", "Ga 1.945", "Ga 1.956", "Ga 2.005"], "bond_angles_degrees": [107.7, 107.8, 108.6, 110.3, 110.7, 111.6], "iao_charge": -0.86}], "distances_between_its_neighbours_angstrom": [3.14, 3.15, 3.17, 3.24, 3.25, 3.28]}, "band_edges_eV": {"HSE06": {"GaN": {"valence": 0.0, "conduction": 3.21}, "amorphous HfO₂": {"valence": -0.65, "conduction": 4.91}}, "HISS": {"GaN": {"valence": 0.0, "conduction": 4.06}, "amorphous HfO₂": {"valence": -0.8, "conduction": 5.56}}, "TASK": {"GaN": {"valence": 0.0, "conduction": 3.11}, "amorphous HfO₂": {"valence": -0.52, "conduction": 4.8}}, "r²SCAN": {"GaN": {"valence": 0.0, "conduction": 2.36}, "amorphous HfO₂": {"valence": -0.45, "conduction": 3.99}}, "G₀W₀ from HSE06, in the bulk crystal, on HSE06's scale, with no like correction to the defect's levels": {"known_error": "G₀W₀'s edges aren't shown to be better than the hybrids'. It has no vertex terms or vibrations, its gap of Si is 1.41 eV, or 26% over the 1.12 measured at room temperature, and a start from r²SCAN made seven crystals' gaps 6 to 15% narrower.", "GaN": {"valence": -0.8, "conduction": 3.11}}}, "lowest held charges as the Fermi level rises through the gap of GaN": {"HSE06": ["+3", "+1", "−1"], "HISS": ["+3", "+1", "−1"], "TASK": ["+3", "+1", "−1"], "r²SCAN": ["+3", "+1"]}, "charge_transition_levels": [{"charges": "+3/+2", "eV": {"HSE06": 0.85, "HISS": 1.28, "TASK": 0.34, "r²SCAN": 0.26}, "against GaN": {"in the gap": ["HSE06", "HISS", "TASK", "r²SCAN"]}, "in_HSE06": {"both_charges_can_be_the_lowest": false, "mass_weighted_distortion_angstrom_root_u": 4.0, "note": "The two charges differ in their bonds, so the distortion and any relaxation energy include that rebonding, which may have a barrier.", "from the edges of GaN, eV": {"over_valence": 0.85, "under_conduction": 2.36}, "from the edges of amorphous HfO₂, eV": {"over_valence": 1.5, "under_conduction": 4.05}, "at the fixed atoms of charge +3": {"vertical_level_eV": 1.89, "relaxation_energy_eV": 1.04}, "at the fixed atoms of charge +2": {"vertical_level_eV": -0.12, "relaxation_energy_eV": 0.98}, "eV in a cell of twice the area": 0.86}}, {"charges": "+3/+1", "eV": {"HSE06": 0.79, "HISS": 1.22, "TASK": 0.24, "r²SCAN": 0.23}, "against GaN": {"in the gap": ["HSE06", "HISS", "TASK", "r²SCAN"]}, "in_HSE06": {"both_charges_can_be_the_lowest": true, "mass_weighted_distortion_angstrom_root_u": 7.7, "note": "The two charges differ in their bonds, so the distortion and any relaxation energy include that rebonding, which may have a barrier.", "from the edges of GaN, eV": {"over_valence": 0.79, "under_conduction": 2.42}, "from the edges of amorphous HfO₂, eV": {"over_valence": 1.43, "under_conduction": 4.12}, "eV in a cell of twice the area": 0.78}}, {"charges": "+2/+1", "eV": {"HSE06": 0.72, "HISS": 1.17, "TASK": 0.15, "r²SCAN": 0.19}, "against GaN": {"in the gap": ["HSE06", "HISS", "TASK", "r²SCAN"]}, "in_HSE06": {"both_charges_can_be_the_lowest": false, "mass_weighted_distortion_angstrom_root_u": 3.7, "from the edges of GaN, eV": {"over_valence": 0.72, "under_conduction": 2.49}, "from the edges of amorphous HfO₂, eV": {"over_valence": 1.37, "under_conduction": 4.19}, "at the fixed atoms of charge +2": {"vertical_level_eV": 1.75, "relaxation_energy_eV": 1.04}, "at the fixed atoms of charge +1": {"vertical_level_eV": -0.2, "relaxation_energy_eV": 0.92}, "eV in a cell of twice the area": 0.7}}, {"charges": "+1/0", "eV": {"HSE06": 3.27, "HISS": 3.85, "TASK": 2.77, "r²SCAN": 2.59}, "against GaN": {"over the conduction edge": ["HSE06", "r²SCAN"], "in the gap": ["HISS", "TASK"]}, "in_HSE06": {"both_charges_can_be_the_lowest": false, "mass_weighted_distortion_angstrom_root_u": 9.0, "note": "The two charges differ in their bonds, so the distortion and any relaxation energy include that rebonding, which may have a barrier.", "from the edges of GaN, eV": {"over_valence": 3.27, "under_conduction": -0.06}, "from the edges of amorphous HfO₂, eV": {"over_valence": 3.92, "under_conduction": 1.64}, "at the fixed atoms of charge +1": {"vertical_level_eV": 3.91, "relaxation_energy_eV": 0.64}, "at the fixed atoms of charge 0": {"vertical_level_eV": 2.28, "relaxation_energy_eV": 0.99}, "eV in a cell of twice the area": 3.27}}, {"charges": "+1/−1", "eV": {"HSE06": 3.15, "HISS": 3.71, "TASK": 2.65, "r²SCAN": 2.52}, "against GaN": {"in the gap": ["HSE06", "HISS", "TASK"], "over the conduction edge": ["r²SCAN"]}, "in_HSE06": {"both_charges_can_be_the_lowest": true, "mass_weighted_distortion_angstrom_root_u": 11.3, "note": "The two charges differ in their bonds, so the distortion and any relaxation energy include that rebonding, which may have a barrier.", "from the edges of GaN, eV": {"over_valence": 3.15, "under_conduction": 0.06}, "from the edges of amorphous HfO₂, eV": {"over_valence": 3.8, "under_conduction": 1.75}, "eV in a cell of twice the area": 3.17}}, {"charges": "0/−1", "eV": {"HSE06": 3.04, "HISS": 3.56, "TASK": 2.54, "r²SCAN": 2.45}, "against GaN": {"in the gap": ["HSE06", "HISS", "TASK"], "over the conduction edge": ["r²SCAN"]}, "in_HSE06": {"both_charges_can_be_the_lowest": false, "mass_weighted_distortion_angstrom_root_u": 4.9, "from the edges of GaN, eV": {"over_valence": 3.04, "under_conduction": 0.17}, "from the edges of amorphous HfO₂, eV": {"over_valence": 3.69, "under_conduction": 1.87}, "at the fixed atoms of charge 0": {"vertical_level_eV": 3.86, "relaxation_energy_eV": 0.82}, "at the fixed atoms of charge −1": {"vertical_level_eV": 2.17, "relaxation_energy_eV": 0.87}, "eV in a cell of twice the area": 3.06}}], "U = E(q+1) + E(q−1) − 2E(q), in eV, by q": {"+2": {"HSE06": -0.14, "HISS": -0.11, "TASK": -0.19, "r²SCAN": -0.08}, "+1": {"HSE06": 2.55, "HISS": 2.69, "TASK": 2.62, "r²SCAN": 2.4}, "0": {"HSE06": -0.23, "HISS": -0.3, "TASK": -0.22, "r²SCAN": -0.14}}, "charge_states": [{"charge": "+3", "formation_energy_eV": {"HSE06": -0.86, "HISS": -1.8, "r²SCAN": 1.03}, "in_HSE06": {"net_spin_moment_mu_B": 0, "atoms": [{"atom": "Ga49", "bonds_angstrom": {"N33": 1.857, "N37": 1.859, "N64": 1.869}, "bond_angles_degrees": [115.4, 118.6, 120.7], "iao_charge": 0.9, "iao_charge_in_the_clean_stack": 0.85}, {"atom": "Ga50", "bonds_angstrom": {"N31": 1.857, "N38": 1.859, "N65": 1.867}, "bond_angles_degrees": [114.7, 119.3, 121.0], "iao_charge": 0.89, "iao_charge_in_the_clean_stack": 0.85}, {"atom": "Ga59", "bonds_angstrom": {"N44": 1.858, "N45": 1.86, "N74": 1.876}, "bond_angles_degrees": [117.2, 117.3, 120.7], "iao_charge": 0.89, "iao_charge_in_the_clean_stack": 0.85}, {"atom": "Ga19", "bonds_angstrom": {"N5": 1.889, "N4": 1.905, "N14": 1.961, "O217": 2.112}, "bond_angles_degrees": [86.6, 99.4, 103.2, 111.7, 116.9, 127.6], "iao_charge": 0.85, "iao_charge_in_the_clean_stack": 0.81}, {"atom": "Hf184", "bonds_angstrom": {"O202": 2.004, "O197": 2.101, "O234": 2.132, "O218": 2.132, "O253": 2.254, "O176": 2.259, "O235": 2.435}, "iao_charge": 1.55, "iao_charge_in_the_clean_stack": 1.55}, {"atom": "O233", "bonds_angstrom": {"Hf250": 2.072, "Hf196": 2.107, "Hf214": 2.349}, "bond_angles_degrees": [101.5, 101.5, 151.3], "iao_charge": -0.79, "iao_charge_in_the_clean_stack": -0.82}, {"atom": "Hf226", "bonds_angstrom": {"O244": 2.072, "O243": 2.16, "O197": 2.163, "O182": 2.17, "O253": 2.236, "O231": 2.244, "O206": 2.428, "O262": 2.779}, "iao_charge": 1.65, "iao_charge_in_the_clean_stack": 1.64}, {"atom": "O240", "bonds_angstrom": {"Hf178": 2.067, "Hf227": 2.076, "Hf174": 2.335}, "bond_angles_degrees": [103.7, 110.4, 139.8], "iao_charge": -0.79, "iao_charge_in_the_clean_stack": -0.82}], "distances_across_the_defect_angstrom": {"Ga49–Ga50": 3.82, "Ga49–Ga59": 3.84, "Ga50–Ga59": 3.86, "Ga50–Ga19": 4.25, "Ga49–Ga19": 4.28, "Ga59–Ga19": 4.4}, "new_bonds_angstrom": {"Ga19–O217": 2.11}, "broken_bonds_angstrom": {"Hf184–O233": 2.84, "Hf226–O233": 3.22, "O240–Hf263": 2.92}, "largest_move_of_a_host_atom_angstrom": {"within 5 Å": 0.85, "beyond": 0.47}, "localised_orbitals": [{"eV": 1.78, "spin": "both", "filling": 0.0, "share_on_the_near_atoms": 0.85, "largest_shares": {"Ga49": 0.18, "Ga50": 0.17, "Ga59": 0.16, "N64": 0.04}}, {"eV": 4.06, "spin": "both", "filling": 0.0, "share_on_the_near_atoms": 0.46, "largest_shares": {"Ga49": 0.12, "Ga50": 0.1, "N31": 0.04, "N33": 0.04}}], "included_correction_for_periodic_images_eV": 0.69, "near_atoms_angstrom": {"Ga59": [-2.13, -0.58, 0.84], "Ga49": [1.59, -1.54, 0.87], "Ga50": [0.6, 2.15, 0.87], "Ga19": [0.2, 0.1, -2.83], "N44": [-2.19, -2.27, 0.07], "N31": [-0.87, 3.04, 0.15], "N33": [0.86, -3.05, 0.08], "N45": [-3.08, 0.78, 0.0], "N14": [-1.66, -0.48, -2.67], "N4": [1.42, -1.34, -2.52], "N37": [3.1, -0.73, 0.15], "N38": [2.25, 2.3, 0.03], "N74": [-1.77, -0.49, 2.68], "N65": [0.47, 1.79, 2.69], "N64": [1.33, -1.27, 2.7], "Ga79": [0.0, 0.0, 3.33], "N5": [0.54, 1.95, -2.66], "O217": [0.5, -0.26, -4.89], "Hf227": [-1.57, -0.52, -4.94], "O206": [1.48, 2.46, -5.73], "Hf250": [1.1, -4.91, -4.54], "O231": [1.54, 4.72, -4.86], "O240": [-1.72, -0.69, -7.0], "O244": [4.41, 3.18, -5.32], "Hf178": [-2.04, -2.71, -7.3], "O262": [3.51, 1.56, -7.2], "Hf226": [3.02, 4.2, -6.46], "O233": [1.06, -5.12, -6.6], "Hf214": [2.82, -3.71, -7.26], "O243": [4.2, 5.61, -5.34], "Hf196": [-1.3, 5.52, -6.89], "Hf174": [-0.88, 0.3, -8.94], "O197": [2.19, 3.62, -8.38], "O202": [-0.49, 4.47, -8.51], "O234": [1.54, -4.07, -8.82], "O182": [4.78, 4.08, -7.72], "O253": [3.43, -5.58, -7.92], "Hf184": [1.21, 5.3, -9.17], "O176": [0.57, 4.01, -10.91], "O235": [0.59, -4.88, -10.94], "O218": [2.69, 5.68, -10.66]}}, "change of HSE06's formation energy in a cell of twice the area, eV": 0.0}, {"charge": "+2", "formation_energy_eV": {"HSE06": 0.0, "HISS": -0.52, "r²SCAN": 1.29}, "in_HSE06": {"net_spin_moment_mu_B": 1, "atoms": [{"atom": "Ga49", "bonds_angstrom": {"N37": 1.9, "N33": 1.9, "N64": 1.906}, "bond_angles_degrees": [111.3, 114.0, 114.5], "iao_charge": 0.76, "iao_charge_in_the_clean_stack": 0.85}, {"atom": "Ga50", "bonds_angstrom": {"N31": 1.898, "N38": 1.902, "N65": 1.902}, "bond_angles_degrees": [110.5, 113.4, 116.5], "iao_charge": 0.76, "iao_charge_in_the_clean_stack": 0.85}, {"atom": "Ga59", "bonds_angstrom": {"N44": 1.892, "N45": 1.895, "N74": 1.907}, "bond_angles_degrees": [112.5, 113.8, 116.7], "iao_charge": 0.78, "iao_charge_in_the_clean_stack": 0.85}, {"atom": "Ga19", "bonds_angstrom": {"N5": 1.888, "N4": 1.903, "N14": 1.952, "O217": 2.188}, "bond_angles_degrees": [84.8, 97.8, 101.0, 112.5, 117.8, 127.8], "iao_charge": 0.84, "iao_charge_in_the_clean_stack": 0.81}, {"atom": "Hf226", "bonds_angstrom": {"O244": 2.069, "O243": 2.155, "O197": 2.167, "O182": 2.176, "O231": 2.236, "O253": 2.246, "O206": 2.433, "O262": 2.786}, "iao_charge": 1.65, "iao_charge_in_the_clean_stack": 1.64}, {"atom": "O233", "bonds_angstrom": {"Hf250": 2.086, "Hf196": 2.103, "Hf214": 2.358, "Hf184": 2.818}, "bond_angles_degrees": [79.5, 86.0, 100.9, 101.1, 151.2, 160.1], "iao_charge": -0.8, "iao_charge_in_the_clean_stack": -0.82}, {"atom": "O240", "bonds_angstrom": {"Hf178": 2.065, "Hf227": 2.088, "Hf174": 2.328}, "bond_angles_degrees": [103.4, 110.9, 139.7], "iao_charge": -0.79, "iao_charge_in_the_clean_stack": -0.82}, {"atom": "Hf263", "bonds_angstrom": {"O258": 2.057, "O256": 2.063, "O248": 2.065, "O183": 2.068, "O251": 2.087, "O191": 2.275}, "iao_charge": 1.54, "iao_charge_in_the_clean_stack": 1.54}], "distances_across_the_defect_angstrom": {"Ga49–Ga50": 3.37, "Ga49–Ga59": 3.42, "Ga50–Ga59": 3.45, "Ga50–Ga19": 4.02, "Ga49–Ga19": 4.04, "Ga59–Ga19": 4.18}, "new_bonds_angstrom": {"Ga19–O217": 2.19}, "broken_bonds_angstrom": {"Hf226–O233": 3.2, "O240–Hf263": 2.93}, "largest_move_of_a_host_atom_angstrom": {"within 5 Å": 0.79, "beyond": 0.45}, "hirshfeld_spins": {"Ga49": 0.19, "Ga50": 0.18, "Ga59": 0.16, "N65": 0.04}, "hyperfine_couplings_MHz": [{"atom": "Ga49", "isotope": "Ga-69", "isotropic": 178.3, "principal_values": [138.1, 138.4, 258.3]}, {"atom": "Ga50", "isotope": "Ga-69", "isotropic": 154.9, "principal_values": [116.0, 116.3, 232.3]}, {"atom": "Ga59", "isotope": "Ga-69", "isotropic": 92.3, "principal_values": [60.8, 61.1, 154.9]}, {"atom": "N65", "isotope": "N-14", "isotropic": 5.8, "principal_values": [3.5, 3.5, 10.3]}], "localised_orbitals": [{"eV": 0.12, "spin": "up", "filling": 1.0, "share_on_the_near_atoms": 0.82, "largest_shares": {"Ga49": 0.17, "Ga50": 0.17, "Ga59": 0.14, "N65": 0.04}}, {"eV": 1.57, "spin": "down", "filling": 0.0, "share_on_the_near_atoms": 0.85, "largest_shares": {"Ga49": 0.18, "Ga50": 0.18, "Ga59": 0.16, "N65": 0.04}}, {"eV": 3.52, "spin": "up", "filling": 0.0, "share_on_the_near_atoms": 0.47, "largest_shares": {"Ga59": 0.12, "Ga50": 0.11, "N38": 0.04, "N44": 0.04}}, {"eV": 3.78, "spin": "up", "filling": 0.0, "share_on_the_near_atoms": 0.74, "largest_shares": {"Ga49": 0.25, "Ga50": 0.11, "Ga59": 0.1, "N33": 0.05}}], "included_correction_for_periodic_images_eV": 0.29, "near_atoms_angstrom": {"Ga49": [1.41, -1.36, 0.81], "Ga50": [0.54, 1.9, 0.8], "Ga59": [-1.92, -0.53, 0.79], "Ga19": [0.19, 0.09, -2.77], "N44": [-2.18, -2.26, 0.07], "N31": [-0.85, 3.02, 0.15], "N33": [0.85, -3.03, 0.09], "N45": [-3.06, 0.76, 0.0], "N37": [3.08, -0.73, 0.16], "N14": [-1.67, -0.49, -2.67], "N4": [1.41, -1.34, -2.53], "N38": [2.24, 2.29, 0.04], "N74": [-1.76, -0.49, 2.69], "N65": [0.46, 1.78, 2.7], "N64": [1.32, -1.27, 2.71], "N5": [0.54, 1.94, -2.66], "Ga79": [0.0, 0.0, 3.34], "O217": [0.5, -0.27, -4.91], "Hf227": [-1.56, -0.51, -4.93], "O258": [-3.32, 0.41, -5.17], "O206": [1.49, 2.46, -5.73], "Hf250": [1.11, -4.91, -4.53], "O231": [1.55, 4.72, -4.85], "O240": [-1.71, -0.69, -7.0], "O244": [4.41, 3.19, -5.32], "O251": [-5.56, -1.85, -4.89], "Hf263": [-4.57, -0.73, -6.35], "O183": [5.54, 0.64, -5.61], "Hf178": [-2.04, -2.71, -7.29], "O262": [3.51, 1.57, -7.2], "Hf226": [3.02, 4.21, -6.45], "O233": [1.07, -5.14, -6.6], "O191": [-4.18, 1.24, -7.42], "Hf214": [2.82, -3.7, -7.25], "O248": [-4.0, -2.47, -7.3], "O243": [4.21, 5.62, -5.34], "Hf196": [-1.29, 5.52, -6.88], "Hf174": [-0.87, 0.3, -8.94], "O197": [2.19, 3.63, -8.37], "O256": [-5.56, -0.79, -8.16], "O182": [4.79, 4.08, -7.72], "O253": [3.44, -5.57, -7.93], "Hf184": [1.21, 5.31, -9.16]}}, "change of HSE06's formation energy in a cell of twice the area, eV": 0.0}, {"charge": "+1", "formation_energy_eV": {"HSE06": 0.72, "HISS": 0.64, "r²SCAN": 1.48}, "in_HSE06": {"net_spin_moment_mu_B": 0, "atoms": [{"atom": "Ga49", "bonds_angstrom": {"N64": 1.952, "N37": 1.953, "N33": 1.955}, "bond_angles_degrees": [106.1, 107.7, 108.5], "iao_charge": 0.64, "iao_charge_in_the_clean_stack": 0.85}, {"atom": "Ga50", "bonds_angstrom": {"N65": 1.947, "N31": 1.949, "N38": 1.96}, "bond_angles_degrees": [105.4, 106.7, 110.6], "iao_charge": 0.64, "iao_charge_in_the_clean_stack": 0.85}, {"atom": "Ga59", "bonds_angstrom": {"N44": 1.942, "N45": 1.946, "N74": 1.95}, "bond_angles_degrees": [106.2, 108.8, 111.1], "iao_charge": 0.67, "iao_charge_in_the_clean_stack": 0.85}, {"atom": "Ga19", "bonds_angstrom": {"N5": 1.884, "N4": 1.899, "N14": 1.937}, "bond_angles_degrees": [113.1, 118.7, 127.7], "iao_charge": 0.84, "iao_charge_in_the_clean_stack": 0.81}, {"atom": "Hf226", "bonds_angstrom": {"O244": 2.066, "O243": 2.149, "O197": 2.17, "O182": 2.182, "O231": 2.229, "O253": 2.258, "O206": 2.444, "O262": 2.789}, "iao_charge": 1.65, "iao_charge_in_the_clean_stack": 1.64}, {"atom": "O233", "bonds_angstrom": {"Hf196": 2.1, "Hf250": 2.101, "Hf214": 2.376, "Hf184": 2.78}, "bond_angles_degrees": [80.0, 86.8, 100.0, 100.8, 150.9, 161.3], "iao_charge": -0.8, "iao_charge_in_the_clean_stack": -0.82}, {"atom": "O240", "bonds_angstrom": {"Hf178": 2.063, "Hf227": 2.101, "Hf174": 2.324}, "bond_angles_degrees": [103.1, 111.3, 139.4], "iao_charge": -0.8, "iao_charge_in_the_clean_stack": -0.82}, {"atom": "Hf263", "bonds_angstrom": {"O258": 2.052, "O183": 2.066, "O256": 2.067, "O248": 2.069, "O251": 2.081, "O191": 2.284}, "iao_charge": 1.54, "iao_charge_in_the_clean_stack": 1.54}], "distances_across_the_defect_angstrom": {"Ga49–Ga50": 2.98, "Ga49–Ga59": 3.04, "Ga50–Ga59": 3.07, "Ga50–Ga19": 3.81, "Ga49–Ga19": 3.83, "Ga59–Ga19": 3.95}, "broken_bonds_angstrom": {"Hf226–O233": 3.16, "O240–Hf263": 2.93}, "largest_move_of_a_host_atom_angstrom": {"within 5 Å": 0.71, "beyond": 0.42}, "localised_orbitals": [{"eV": 0.05, "spin": "both", "filling": 1.0, "share_on_the_near_atoms": 0.77, "largest_shares": {"Ga49": 0.14, "Ga50": 0.14, "Ga59": 0.13, "N65": 0.05}}, {"eV": 3.75, "spin": "both", "filling": 0.0, "share_on_the_near_atoms": 0.44, "largest_shares": {"Ga59": 0.12, "Ga50": 0.1, "Ga49": 0.04, "N38": 0.03}}, {"eV": 4.08, "spin": "both", "filling": 0.0, "share_on_the_near_atoms": 0.66, "largest_shares": {"Ga49": 0.2, "Ga59": 0.12, "Ga50": 0.09, "N45": 0.05}}, {"eV": 4.16, "spin": "both", "filling": 0.0, "share_on_the_near_atoms": 0.36, "largest_shares": {"Ga50": 0.1, "Ga59": 0.06, "Ga49": 0.05, "N38": 0.02}}], "included_correction_for_periodic_images_eV": 0.06, "near_atoms_angstrom": {"Ga49": [1.25, -1.2, 0.75], "Ga50": [0.49, 1.68, 0.75], "Ga59": [-1.7, -0.47, 0.74], "Ga19": [0.18, 0.09, -2.69], "N31": [-0.83, 2.99, 0.16], "N44": [-2.16, -2.24, 0.08], "N33": [0.86, -3.0, 0.09], "N45": [-3.03, 0.75, 0.01], "N37": [3.05, -0.73, 0.16], "N38": [2.22, 2.27, 0.05], "N14": [-1.67, -0.49, -2.68], "N4": [1.41, -1.34, -2.53], "N74": [-1.75, -0.49, 2.69], "N64": [1.32, -1.26, 2.7], "N65": [0.47, 1.77, 2.7], "N5": [0.55, 1.94, -2.66], "Ga79": [0.01, 0.0, 3.36], "Hf227": [-1.54, -0.51, -4.92], "O258": [-3.31, 0.41, -5.18], "O206": [1.49, 2.46, -5.72], "Hf250": [1.13, -4.91, -4.53], "O231": [1.57, 4.72, -4.84], "O240": [-1.71, -0.69, -7.0], "O244": [4.42, 3.2, -5.32], "O251": [-5.55, -1.85, -4.89], "Hf263": [-4.56, -0.73, -6.34], "O183": [5.55, 0.64, -5.61], "Hf178": [-2.04, -2.71, -7.27], "O262": [3.52, 1.57, -7.2], "Hf226": [3.03, 4.22, -6.45], "O233": [1.1, -5.17, -6.61], "O191": [-4.17, 1.25, -7.41], "Hf214": [2.84, -3.69, -7.25], "O248": [-3.99, -2.47, -7.29], "O243": [4.22, 5.62, -5.34], "Hf196": [-1.28, 5.52, -6.87], "Hf174": [-0.86, 0.3, -8.93], "O197": [2.21, 3.64, -8.37], "O256": [-5.54, -0.79, -8.16], "O182": [4.8, 4.09, -7.72], "O253": [3.46, -5.56, -7.94], "Hf184": [1.22, 5.32, -9.15]}}, "change of HSE06's formation energy in a cell of twice the area, eV": -0.02}, {"charge": "0", "formation_energy_eV": {"HSE06": 3.99, "HISS": 4.5, "r²SCAN": 4.08}, "in_HSE06": {"net_spin_moment_mu_B": 1, "atoms": [{"atom": "Ga49", "bonds_angstrom": {"N33": 1.961, "N64": 1.966, "N37": 1.984}, "bond_angles_degrees": [104.3, 105.6, 110.0], "iao_charge": 0.62, "iao_charge_in_the_clean_stack": 0.85}, {"atom": "Ga50", "bonds_angstrom": {"N31": 1.947, "N38": 1.954, "N65": 1.994}, "bond_angles_degrees": [102.3, 107.9, 108.7], "iao_charge": 0.63, "iao_charge_in_the_clean_stack": 0.85}, {"atom": "Ga59", "bonds_angstrom": {"N44": 1.95, "N74": 1.96, "N45": 1.979}, "bond_angles_degrees": [104.7, 108.7, 110.3], "iao_charge": 0.62, "iao_charge_in_the_clean_stack": 0.85}, {"atom": "Ga19", "bonds_angstrom": {"N5": 1.964, "N14": 1.979, "N4": 1.988}, "bond_angles_degrees": [105.1, 114.5, 119.9], "iao_charge": 0.58, "iao_charge_in_the_clean_stack": 0.81}], "distances_across_the_defect_angstrom": {"Ga49–Ga59": 2.93, "Ga49–Ga50": 2.98, "Ga50–Ga59": 3.08, "Ga50–Ga19": 3.16, "Ga49–Ga19": 3.35, "Ga59–Ga19": 3.47}, "largest_move_of_a_host_atom_angstrom": {"within 5 Å": 0.18, "beyond": 0.11}, "hirshfeld_spins": {"Ga19": 0.24, "Ga59": 0.12, "Ga49": 0.09, "N5": 0.09}, "hyperfine_couplings_MHz": [{"atom": "Ga19", "isotope": "Ga-69", "isotropic": 1440.4, "principal_values": [1380.1, 1383.2, 1557.8]}, {"atom": "Ga59", "isotope": "Ga-69", "isotropic": 740.2, "principal_values": [708.8, 711.0, 800.8]}, {"atom": "Ga49", "isotope": "Ga-69", "isotropic": 330.7, "principal_values": [309.1, 313.2, 369.9]}, {"atom": "Ga50", "isotope": "Ga-69", "isotropic": 34.6, "principal_values": [14.7, 26.1, 63.2]}], "localised_orbitals": [{"eV": -0.13, "spin": "up", "filling": 1.0, "share_on_the_near_atoms": 0.54, "largest_shares": {"Ga50": 0.07, "Ga49": 0.07, "Ga59": 0.07, "Ga19": 0.04}}, {"eV": 0.09, "spin": "down", "filling": 1.0, "share_on_the_near_atoms": 0.74, "largest_shares": {"Ga50": 0.13, "Ga49": 0.12, "Ga59": 0.1, "Ga19": 0.05}}, {"eV": 2.51, "spin": "up", "filling": 1.0, "share_on_the_near_atoms": 0.82, "largest_shares": {"Ga19": 0.23, "Ga59": 0.12, "Ga49": 0.09, "N5": 0.08}}, {"eV": 3.71, "spin": "down", "filling": 0.0, "share_on_the_near_atoms": 0.67, "largest_shares": {"Ga19": 0.14, "Ga59": 0.12, "Ga50": 0.09, "Ga49": 0.07}}, {"eV": 3.92, "spin": "up", "filling": 0.0, "share_on_the_near_atoms": 0.45, "largest_shares": {"Ga50": 0.11, "Ga19": 0.07, "Ga59": 0.05, "Ga49": 0.04}}, {"eV": 4.15, "spin": "up", "filling": 0.0, "share_on_the_near_atoms": 0.63, "largest_shares": {"Ga49": 0.14, "Ga50": 0.12, "Ga59": 0.08, "N31": 0.04}}], "included_correction_for_periodic_images_eV": 0.0, "near_atoms_angstrom": {"Ga50": [0.47, 1.65, 0.64], "Ga49": [1.16, -1.24, 0.76], "Ga59": [-1.69, -0.55, 0.77], "Ga19": [0.12, 0.14, -2.11], "N37": [2.98, -0.76, 0.14], "N31": [-0.87, 2.99, 0.15], "N45": [-3.04, 0.7, 0.05], "N14": [-1.69, -0.49, -2.6], "N33": [0.83, -3.04, 0.06], "N38": [2.22, 2.27, 0.04], "N65": [0.44, 1.73, 2.63], "N44": [-2.21, -2.29, 0.09], "N4": [1.34, -1.35, -2.58], "N64": [1.3, -1.29, 2.72], "N74": [-1.8, -0.52, 2.73], "Ga79": [-0.03, -0.02, 3.34], "N5": [0.53, 1.97, -2.72]}}, "change of HSE06's formation energy in a cell of twice the area, eV": -0.01}, {"charge": "−1", "formation_energy_eV": {"HSE06": 7.02, "HISS": 8.05, "r²SCAN": 6.53}, "in_HSE06": {"net_spin_moment_mu_B": 0, "atoms": [{"atom": "Ga49", "bonds_angstrom": {"N33": 1.975, "N64": 1.983, "N37": 2.061, "Ga59": 2.696}, "bond_angles_degrees": [96.9, 98.1, 100.0, 102.7, 110.9, 146.3], "iao_charge": 0.55, "iao_charge_in_the_clean_stack": 0.85}, {"atom": "Ga50", "bonds_angstrom": {"N31": 1.969, "N38": 1.97, "N65": 2.122, "Ga19": 2.738}, "bond_angles_degrees": [96.2, 97.1, 97.7, 102.4, 110.0, 150.6], "iao_charge": 0.55, "iao_charge_in_the_clean_stack": 0.85}, {"atom": "Ga59", "bonds_angstrom": {"N44": 1.965, "N74": 1.981, "N45": 2.051, "Ga49": 2.696}, "bond_angles_degrees": [96.7, 96.9, 101.2, 104.3, 110.7, 145.1], "iao_charge": 0.55, "iao_charge_in_the_clean_stack": 0.85}, {"atom": "Ga19", "bonds_angstrom": {"N5": 2.027, "N14": 2.034, "N4": 2.059, "Ga50": 2.738}, "bond_angles_degrees": [84.3, 98.0, 111.7, 115.3, 123.8, 124.0], "iao_charge": 0.48, "iao_charge_in_the_clean_stack": 0.81}], "distances_across_the_defect_angstrom": {"Ga49–Ga59": 2.7, "Ga50–Ga19": 2.74, "Ga49–Ga50": 2.99, "Ga50–Ga59": 3.08, "Ga49–Ga19": 3.26, "Ga59–Ga19": 3.34}, "new_bonds_angstrom": {"Ga19–Ga50": 2.74, "Ga49–Ga59": 2.7}, "largest_move_of_a_host_atom_angstrom": {"within 5 Å": 0.32, "beyond": 0.15}, "localised_orbitals": [{"eV": 2.39, "spin": "both", "filling": 1.0, "share_on_the_near_atoms": 0.84, "largest_shares": {"Ga19": 0.17, "Ga59": 0.13, "Ga49": 0.12, "Ga50": 0.11}}, {"eV": 4.54, "spin": "both", "filling": 0.0, "share_on_the_near_atoms": 0.51, "largest_shares": {"Ga50": 0.11, "Ga19": 0.07, "Ga49": 0.06, "Ga59": 0.05}}, {"eV": 4.6, "spin": "both", "filling": 0.0, "share_on_the_near_atoms": 0.43, "largest_shares": {"Ga49": 0.07, "Ga59": 0.07, "Ga50": 0.07, "Ga19": 0.05}}], "included_correction_for_periodic_images_eV": 0.06, "near_atoms_angstrom": {"Ga50": [0.47, 1.64, 0.42], "Ga49": [1.03, -1.27, 0.8], "Ga59": [-1.59, -0.62, 0.8], "Ga19": [0.12, 0.27, -1.93], "N37": [2.92, -0.75, 0.18], "N45": [-3.0, 0.68, 0.07], "N65": [0.43, 1.71, 2.54], "N14": [-1.67, -0.46, -2.57], "N4": [1.3, -1.3, -2.52], "N31": [-0.87, 3.05, 0.11], "N33": [0.82, -3.1, 0.08], "N44": [-2.25, -2.33, 0.09], "N38": [2.27, 2.32, 0.01], "Ga79": [-0.03, -0.02, 3.32], "N64": [1.3, -1.31, 2.76], "N74": [-1.81, -0.54, 2.76], "N5": [0.55, 2.05, -2.79]}}, "change of HSE06's formation energy in a cell of twice the area, eV": 0.01, "higher_forms_without_the_electronic_search": {"r²SCAN": [{"eV_higher": 0.17, "net_spin_moment_mu_B": 0, "new_bonds_angstrom": {"Ga19–Ga49": 2.74, "Ga50–Ga59": 2.7}}, {"eV_higher": 0.33, "net_spin_moment_mu_B": 0, "new_bonds_angstrom": {"Ga19–Ga59": 2.78, "Ga49–Ga50": 2.65}}]}}], "to_add_to_HSE06's_formation_energies_eV": {"with N from GaN that is in equilibrium with the element Ga": -1.12}, "HSE06's levels beyond that range, without the electronic search, eV": {"−1/−2": 4.01}, "charges_tried_and_not_held": {"r²SCAN": {"−4": "an electron lay in the stack's own empty states, wholly or in part"}}, "agreement_of_the_functionals": {"formation_energies_of_one_sign": "3 of 5"}, "run_times": ["r²SCAN relaxation in our DFT code, 35 runs (262 to 263 atoms): 176 to 2,000 s each on 16 vCPUs (AMD EPYC, Intel Xeon, Intel Xeon 6975P-C).", "search of the defect's forms with the learned potential PET-MAD, 2 runs (262 atoms): 435 to 536 s each on 16 vCPUs (AMD EPYC).", "r²SCAN single point with a search for lower states in our DFT code, 6 runs (262 to 263 atoms): 182 to 1,869 s each on 32 vCPUs (AMD EPYC, Intel Xeon).", "r²SCAN rough single points on the proposed forms in our DFT code, 4 runs (262 atoms): 99 to 561 s each on 16 vCPUs (AMD EPYC, Intel Xeon).", "relaxations with a learned potential, and not DFT, 10 runs (262 atoms): 7 to 16 s each on one shared H100.", "HSE06 relaxation in our DFT code, 2 runs (263 to 526 atoms): 33 to 49 s each on one H200.", "HSE06 single point with a search for lower states in our DFT code, 14 runs (262 to 263 atoms): 1,140 to 3,286 s each on 32 vCPUs (AMD EPYC, Intel Xeon).", "HSE06 relaxation in our DFT code, 7 runs (262 atoms): 395 to 3,589 s each on 32 vCPUs (AMD EPYC, Intel Xeon).", "HISS single point with a search for lower states in our DFT code, 6 runs (262 to 263 atoms): 1,352 to 1,709 s each on 32 vCPUs (AMD EPYC, Intel Xeon).", "TASK single point with a search for lower states in our DFT code, 6 runs (262 to 263 atoms): 170 to 743 s each on 32 vCPUs (AMD EPYC).", "HSE06 relaxation in our DFT code, 5 runs (525 atoms): 68 to 137 s each on one H100."]}